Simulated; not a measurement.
{"series": "Atoms on a site of Ge, in monolayer GeS", "what_changes": "what is put in", "about": "These values are gathered from the members' own records, and the series may have further members that aren't given here. A pair of members is compared in the methods that have both. The methods disagree on it if two put it in opposite orders, each by more than any stated margin, and it's otherwise too close to tell if one is within that margin. Signs are counted likewise. A percentage is null where the mean size is within the margin. Agreement between methods doesn't show that they're right.", "quantities": [{"quantity": "the neutral defect's formation energy, with every element from its own phase, in eV", "methods_and_checks": ["Plane-wave DFT, of single defects or pairs in free-standing monolayers, in cells of 72 to 252 sites at Γ, with no spin–orbit coupling. Each charge's lowest shape and spin was searched for, and charged cells are corrected to a lone defect. HSE06, r²SCAN+rVV10 and rev-vdW-DF2 are relaxed on their own lattices. The screened hybrid, whose exact exchange follows the sheet's screening, is a single point on HSE06's structure. X_Y is X on a site of Y, v a vacancy, ad an adatom and i an interstitial. The levels missed their lab check, by about 15% of the gap against 12 that were measured on substrates, and ordered those no better than chance. HSE06's type of doping was right in 24 of 26 cases. No formation energy was checked against a measurement."], "members": [{"member": "v_Ge", "HSE06": 0.99, "r²SCAN+rVV10": 1.06, "rev-vdW-DF2": 1.17}, {"member": "C_Ge", "HSE06": 3.46, "r²SCAN+rVV10": 3.48, "rev-vdW-DF2": 3.45}, {"member": "Na_Ge", "note": "The defect overlaps its images, so this value depends on the cell's size. In r²SCAN+rVV10 it moves by +0.12 eV from Γ to the zone's boundary. In rev-vdW-DF2 a carrier spreads over the cell, unlike in HSE06.", "HSE06": -0.73, "r²SCAN+rVV10": -1.0, "rev-vdW-DF2": -0.92}, {"member": "Mg_Ge", "HSE06": -1.8, "r²SCAN+rVV10": -1.92, "rev-vdW-DF2": -1.77}, {"member": "Al_Ge", "HSE06": -0.72, "r²SCAN+rVV10": -0.7, "rev-vdW-DF2": -0.56}, {"member": "Si_Ge", "HSE06": 0.25, "r²SCAN+rVV10": 0.3, "rev-vdW-DF2": 0.55}, {"member": "P_Ge", "note": "At the charge 0, r²SCAN+rVV10 has another shape or spin than HSE06, and rev-vdW-DF2 starts from that.", "HSE06": 1.5, "r²SCAN+rVV10": 1.47, "rev-vdW-DF2": 1.54}, {"member": "S_Ge", "note": "At the charge 0 the same atoms were 0.7 eV lower as another defect, in HSE06, which isn't counted.", "HSE06": 1.51, "r²SCAN+rVV10": 1.57, "rev-vdW-DF2": 1.55}, {"member": "Cu_Ge", "HSE06": 0.57, "r²SCAN+rVV10": 0.6, "rev-vdW-DF2": 0.72}, {"member": "Zn_Ge", "HSE06": -0.74, "r²SCAN+rVV10": -0.64, "rev-vdW-DF2": -0.38}, {"member": "Ga_Ge", "HSE06": 0.1, "r²SCAN+rVV10": 0.08, "rev-vdW-DF2": 0.27}, {"member": "As_Ge", "note": "At the charge 0, r²SCAN+rVV10 has another shape or spin than HSE06, and rev-vdW-DF2 starts from that.", "HSE06": 1.33, "r²SCAN+rVV10": 1.31, "rev-vdW-DF2": 1.37}, {"member": "Ag_Ge", "HSE06": 1.08, "r²SCAN+rVV10": 1.15, "rev-vdW-DF2": 1.14}, {"member": "Cd_Ge", "HSE06": -0.28, "r²SCAN+rVV10": -0.28, "rev-vdW-DF2": -0.07}, {"member": "In_Ge", "HSE06": 0.19, "r²SCAN+rVV10": 0.07, "rev-vdW-DF2": 0.31}, {"member": "Sn_Ge", "HSE06": -0.33, "r²SCAN+rVV10": -0.39, "rev-vdW-DF2": -0.33}, {"member": "Sb_Ge", "note": "At the charge 0, r²SCAN+rVV10 has another shape or spin than HSE06, and rev-vdW-DF2 starts from that.", "HSE06": 1.15, "r²SCAN+rVV10": 1.1, "rev-vdW-DF2": 1.13}, {"member": "Pb_Ge", "HSE06": -0.52, "r²SCAN+rVV10": -0.59, "rev-vdW-DF2": -0.36}, {"member": "Bi_Ge", "HSE06": 1.07, "r²SCAN+rVV10": 0.95, "rev-vdW-DF2": 0.97}], "agreement": {"margin": 0.1, "all methods": {"on_each_member's_sign": {"agree": 16, "disagree": 0, "too_close_to_tell": 3}, "on_each_pair's_order": {"agree": 155, "disagree": 0, "too_close_to_tell": 16}}, "r²SCAN+rVV10 against HSE06": {"on_each_member's_sign": {"agree": 17, "disagree": 0, "too_close_to_tell": 2}, "on_each_pair's_order": {"agree": 157, "disagree": 0, "too_close_to_tell": 14}, "mean_difference": -0.0242, "mean_absolute_difference_as_percent_of_the_mean_size": 7.1, "mean_absolute_difference_in_changes_between_members_as_percent_of_their_mean_size": 7.5}, "rev-vdW-DF2 against HSE06": {"on_each_member's_sign": {"agree": 17, "disagree": 0, "too_close_to_tell": 2}, "on_each_pair's_order": {"agree": 155, "disagree": 0, "too_close_to_tell": 16}, "mean_difference": 0.0895, "mean_absolute_difference_as_percent_of_the_mean_size": 12.8, "mean_absolute_difference_in_changes_between_members_as_percent_of_their_mean_size": 11.4}}}, {"quantity": "the (+1/0) level, in eV above the middle of each method's own gap", "methods_and_checks": ["Plane-wave DFT, of single defects or pairs in free-standing monolayers, in cells of 72 to 252 sites at Γ, with no spin–orbit coupling. Each charge's lowest shape and spin was searched for, and charged cells are corrected to a lone defect. HSE06, r²SCAN+rVV10 and rev-vdW-DF2 are relaxed on their own lattices. The screened hybrid, whose exact exchange follows the sheet's screening, is a single point on HSE06's structure. X_Y is X on a site of Y, v a vacancy, ad an adatom and i an interstitial. The levels missed their lab check, by about 15% of the gap against 12 that were measured on substrates, and ordered those no better than chance. HSE06's type of doping was right in 24 of 26 cases. No formation energy was checked against a measurement."], "members": [{"member": "v_Ge", "note": "HSE06's gap is 2.46 eV.", "HSE06": -1.26, "screened hybrid": -1.26, "r²SCAN+rVV10": -1.28}, {"member": "C_Ge", "note": "HSE06's gap is 2.46 eV.", "HSE06": -0.49, "screened hybrid": -0.54, "r²SCAN+rVV10": -0.52, "rev-vdW-DF2": -0.47}, {"member": "Na_Ge", "note": "HSE06's gap is 2.46 eV. In rev-vdW-DF2 a carrier spreads over the cell, unlike in HSE06.", "HSE06": -0.74, "screened hybrid": -0.92, "r²SCAN+rVV10": -1.01, "rev-vdW-DF2": -0.88}, {"member": "Mg_Ge", "note": "HSE06's gap is 2.46 eV.", "HSE06": -1.45, "screened hybrid": -1.49}, {"member": "Al_Ge", "note": "HSE06's gap is 2.46 eV.", "HSE06": -0.23, "screened hybrid": -0.36, "r²SCAN+rVV10": -0.35, "rev-vdW-DF2": -0.07}, {"member": "Si_Ge", "note": "HSE06's gap is 2.46 eV.", "HSE06": -1.07, "screened hybrid": -1.01, "r²SCAN+rVV10": -1.05, "rev-vdW-DF2": -0.75}, {"member": "P_Ge", "note": "HSE06's gap is 2.46 eV. At the charge 0, r²SCAN+rVV10 has another shape or spin than HSE06, and rev-vdW-DF2 starts from that. In HSE06 the charge 0 is never the lowest (negative U).", "HSE06": 0.26, "screened hybrid": 0.15, "r²SCAN+rVV10": 0.12, "rev-vdW-DF2": 0.25}, {"member": "S_Ge", "note": "HSE06's gap is 2.46 eV. At the charge +1, r²SCAN+rVV10 has another shape or spin than HSE06, and rev-vdW-DF2 starts from that. At the charge 0 the same atoms were 0.7 eV lower as another defect, in HSE06, which isn't counted.", "HSE06": -1.1, "screened hybrid": -1.19, "r²SCAN+rVV10": -1.11, "rev-vdW-DF2": -1.05}, {"member": "Cu_Ge", "note": "HSE06's gap is 2.46 eV. The defect overlaps its images, so this value depends on the cell's size. In r²SCAN+rVV10 it moves by -0.19 eV from Γ to the zone's boundary. At the charge +1, r²SCAN+rVV10 has another shape or spin than HSE06, and rev-vdW-DF2 starts from that.", "HSE06": -1.15, "screened hybrid": -1.29, "r²SCAN+rVV10": -1.22, "rev-vdW-DF2": -0.98}, {"member": "Zn_Ge", "note": "No such level was found in or near the gap."}, {"member": "Ga_Ge", "note": "HSE06's gap is 2.46 eV.", "HSE06": -0.43, "screened hybrid": -0.56, "r²SCAN+rVV10": -0.6, "rev-vdW-DF2": -0.45}, {"member": "As_Ge", "note": "HSE06's gap is 2.46 eV. At the charge 0, r²SCAN+rVV10 has another shape or spin than HSE06, and rev-vdW-DF2 starts from that.", "HSE06": 0.12, "screened hybrid": 0.03, "r²SCAN+rVV10": -0.01, "rev-vdW-DF2": 0.12}, {"member": "Ag_Ge", "note": "HSE06's gap is 2.46 eV. The defect overlaps its images, so this value depends on the cell's size. In r²SCAN+rVV10 it moves by -0.25 eV from Γ to the zone's boundary. At the charge +1, r²SCAN+rVV10 has another shape or spin than HSE06, and rev-vdW-DF2 starts from that.", "HSE06": -1.08, "screened hybrid": -1.18, "r²SCAN+rVV10": -1.23, "rev-vdW-DF2": -1.01}, {"member": "Cd_Ge", "note": "HSE06's gap is 2.46 eV. In HSE06 and the screened hybrid the perfect sheet's own level for trapped holes is deeper than this one or within 0.2 eV of it, so in this step the defect holds them little better, if at all.", "HSE06": -1.53, "screened hybrid": -1.56}, {"member": "In_Ge", "note": "HSE06's gap is 2.46 eV.", "HSE06": -0.64, "screened hybrid": -0.78, "r²SCAN+rVV10": -0.71, "rev-vdW-DF2": -0.5}, {"member": "Sn_Ge", "note": "No such level was found in or near the gap."}, {"member": "Sb_Ge", "note": "HSE06's gap is 2.46 eV. At the charge 0, r²SCAN+rVV10 has another shape or spin than HSE06, and rev-vdW-DF2 starts from that.", "HSE06": 0.17, "screened hybrid": 0.1, "r²SCAN+rVV10": 0.04, "rev-vdW-DF2": 0.15}, {"member": "Pb_Ge", "note": "No such level was found in or near the gap."}, {"member": "Bi_Ge", "note": "HSE06's gap is 2.46 eV.", "HSE06": 0.09, "screened hybrid": 0.0, "r²SCAN+rVV10": -0.04, "rev-vdW-DF2": 0.05}], "agreement": {"margin": 0.1, "all methods": {"on_each_member's_sign": {"agree": 12, "disagree": 0, "too_close_to_tell": 4}, "on_each_pair's_order": {"agree": 99, "disagree": 1, "too_close_to_tell": 20}}, "screened hybrid against HSE06": {"on_each_member's_sign": {"agree": 13, "disagree": 0, "too_close_to_tell": 3}, "on_each_pair's_order": {"agree": 103, "disagree": 0, "too_close_to_tell": 17}, "mean_difference": -0.0831, "mean_absolute_difference_as_percent_of_the_mean_size": 12.3, "mean_absolute_difference_in_changes_between_members_as_percent_of_their_mean_size": 9.6}, "r²SCAN+rVV10 against HSE06": {"on_each_member's_sign": {"agree": 11, "disagree": 0, "too_close_to_tell": 3}, "on_each_pair's_order": {"agree": 75, "disagree": 0, "too_close_to_tell": 16}, "mean_difference": -0.101, "mean_absolute_difference_as_percent_of_the_mean_size": 16.5, "mean_absolute_difference_in_changes_between_members_as_percent_of_their_mean_size": 13.6}, "rev-vdW-DF2 against HSE06": {"on_each_member's_sign": {"agree": 11, "disagree": 0, "too_close_to_tell": 2}, "on_each_pair's_order": {"agree": 62, "disagree": 1, "too_close_to_tell": 15}, "mean_difference": 0.0538, "mean_absolute_difference_as_percent_of_the_mean_size": 15.3, "mean_absolute_difference_in_changes_between_members_as_percent_of_their_mean_size": 21.5}}}, {"quantity": "the (0/-1) level, in eV above the middle of each method's own gap", "methods_and_checks": ["Plane-wave DFT, of single defects or pairs in free-standing monolayers, in cells of 72 to 252 sites at Γ, with no spin–orbit coupling. Each charge's lowest shape and spin was searched for, and charged cells are corrected to a lone defect. HSE06, r²SCAN+rVV10 and rev-vdW-DF2 are relaxed on their own lattices. The screened hybrid, whose exact exchange follows the sheet's screening, is a single point on HSE06's structure. X_Y is X on a site of Y, v a vacancy, ad an adatom and i an interstitial. The levels missed their lab check, by about 15% of the gap against 12 that were measured on substrates, and ordered those no better than chance. HSE06's type of doping was right in 24 of 26 cases. No formation energy was checked against a measurement."], "members": [{"member": "v_Ge", "note": "HSE06's gap is 2.46 eV. In HSE06 the charge -1 is never the lowest (negative U).", "HSE06": 0.52, "screened hybrid": 0.37, "r²SCAN+rVV10": 0.26, "rev-vdW-DF2": 0.16}, {"member": "C_Ge", "note": "HSE06's gap is 2.46 eV.", "HSE06": 0.39, "screened hybrid": 0.3, "r²SCAN+rVV10": 0.32, "rev-vdW-DF2": 0.4}, {"member": "Na_Ge", "note": "HSE06's gap is 2.46 eV. In rev-vdW-DF2 a carrier spreads over the cell, unlike in HSE06.", "HSE06": -0.59, "screened hybrid": -0.61, "r²SCAN+rVV10": -0.55, "rev-vdW-DF2": -0.36}, {"member": "Mg_Ge", "note": "HSE06's gap is 2.46 eV.", "HSE06": 1.08, "screened hybrid": 1.05, "r²SCAN+rVV10": 1.04}, {"member": "Al_Ge", "note": "HSE06's gap is 2.46 eV.", "HSE06": 0.52, "screened hybrid": 0.52, "r²SCAN+rVV10": 0.5, "rev-vdW-DF2": 0.48}, {"member": "Si_Ge", "note": "HSE06's gap is 2.46 eV. In HSE06 the perfect sheet's own level for trapped electrons is deeper than this one or within 0.2 eV of it, so in this step the defect holds them little better, if at all. In HSE06 the charge -1 is never the lowest (negative U).", "HSE06": 1.33, "screened hybrid": 1.28, "r²SCAN+rVV10": 1.26}, {"member": "P_Ge", "note": "HSE06's gap is 2.46 eV. At the charge 0, r²SCAN+rVV10 has another shape or spin than HSE06, and rev-vdW-DF2 starts from that. In HSE06 the charge 0 is never the lowest (negative U).", "HSE06": 0.2, "screened hybrid": 0.22, "r²SCAN+rVV10": 0.25, "rev-vdW-DF2": 0.2}, {"member": "S_Ge", "note": "HSE06's gap is 2.46 eV. At the charge 0 the same atoms were 0.7 eV lower as another defect, in HSE06, which isn't counted. In HSE06 the charge -1 is never the lowest (negative U).", "HSE06": 0.58, "screened hybrid": 0.51, "r²SCAN+rVV10": 0.33, "rev-vdW-DF2": 0.17}, {"member": "Cu_Ge", "note": "HSE06's gap is 2.46 eV.", "HSE06": -0.49, "screened hybrid": -0.44, "r²SCAN+rVV10": -0.31, "rev-vdW-DF2": -0.21}, {"member": "Zn_Ge", "note": "HSE06's gap is 2.46 eV. In HSE06 and the screened hybrid the perfect sheet's own level for trapped electrons is deeper than this one or within 0.2 eV of it, so in this step the defect holds them little better, if at all.", "HSE06": 1.4, "screened hybrid": 1.4, "r²SCAN+rVV10": 1.29}, {"member": "Ga_Ge", "note": "HSE06's gap is 2.46 eV.", "HSE06": 0.2, "screened hybrid": 0.25, "r²SCAN+rVV10": 0.22, "rev-vdW-DF2": 0.01}, {"member": "As_Ge", "note": "HSE06's gap is 2.46 eV. At the charge 0, r²SCAN+rVV10 has another shape or spin than HSE06, and rev-vdW-DF2 starts from that.", "HSE06": 0.28, "screened hybrid": 0.31, "r²SCAN+rVV10": 0.34, "rev-vdW-DF2": 0.32}, {"member": "Ag_Ge", "note": "HSE06's gap is 2.46 eV.", "HSE06": -0.58, "screened hybrid": -0.6, "r²SCAN+rVV10": -0.5, "rev-vdW-DF2": -0.32}, {"member": "Cd_Ge", "note": "HSE06's gap is 2.46 eV.", "HSE06": 1.19, "screened hybrid": 1.16, "r²SCAN+rVV10": 1.11, "rev-vdW-DF2": 1.09}, {"member": "In_Ge", "note": "HSE06's gap is 2.46 eV.", "HSE06": -0.05, "screened hybrid": -0.02, "r²SCAN+rVV10": -0.03, "rev-vdW-DF2": -0.13}, {"member": "Sn_Ge", "note": "HSE06's gap is 2.46 eV. In HSE06 and the screened hybrid the perfect sheet's own level for trapped electrons is deeper than this one or within 0.2 eV of it, so in this step the defect holds them little better, if at all.", "HSE06": 1.47, "screened hybrid": 1.48}, {"member": "Sb_Ge", "note": "HSE06's gap is 2.46 eV. At the charge 0, r²SCAN+rVV10 has another shape or spin than HSE06, and rev-vdW-DF2 starts from that.", "HSE06": 0.46, "screened hybrid": 0.49, "r²SCAN+rVV10": 0.52, "rev-vdW-DF2": 0.51}, {"member": "Pb_Ge", "note": "HSE06's gap is 2.46 eV. In HSE06 and the screened hybrid the perfect sheet's own level for trapped electrons is deeper than this one or within 0.2 eV of it, so in this step the defect holds them little better, if at all.", "HSE06": 1.42, "screened hybrid": 1.47}, {"member": "Bi_Ge", "note": "HSE06's gap is 2.46 eV.", "HSE06": 0.4, "screened hybrid": 0.49, "r²SCAN+rVV10": 0.5, "rev-vdW-DF2": 0.58}], "agreement": {"margin": 0.1, "all methods": {"on_each_member's_sign": {"agree": 17, "disagree": 0, "too_close_to_tell": 2}, "on_each_pair's_order": {"agree": 135, "disagree": 7, "too_close_to_tell": 29}}, "screened hybrid against HSE06": {"on_each_member's_sign": {"agree": 18, "disagree": 0, "too_close_to_tell": 1}, "on_each_pair's_order": {"agree": 143, "disagree": 1, "too_close_to_tell": 27}, "mean_difference": -0.00526, "mean_absolute_difference_as_percent_of_the_mean_size": 6.2, "mean_absolute_difference_in_changes_between_members_as_percent_of_their_mean_size": 8.4}, "r²SCAN+rVV10 against HSE06": {"on_each_member's_sign": {"agree": 16, "disagree": 0, "too_close_to_tell": 1}, "on_each_pair's_order": {"agree": 106, "disagree": 3, "too_close_to_tell": 27}, "mean_difference": -0.0171, "mean_absolute_difference_as_percent_of_the_mean_size": 14.7, "mean_absolute_difference_in_changes_between_members_as_percent_of_their_mean_size": 18.5}, "rev-vdW-DF2 against HSE06": {"on_each_member's_sign": {"agree": 12, "disagree": 0, "too_close_to_tell": 2}, "on_each_pair's_order": {"agree": 64, "disagree": 7, "too_close_to_tell": 20}, "mean_difference": -0.00929, "mean_absolute_difference_as_percent_of_the_mean_size": 34.6, "mean_absolute_difference_in_changes_between_members_as_percent_of_their_mean_size": 44.0}}}]}